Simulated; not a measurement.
{"formula": "NaCmBr4", "space_group": "P-1", "property": "refractive index and optical absorption", "method": {"name": "r²SCAN+rVV10 by independent particles, moved to HSE06's gap, without excitons, local fields, phonons or spin–orbit coupling", "program": "dft", "known_error": "We have no test on magnets, and in our tests on 54 other crystals with direct gaps over 1.2 eV, it missed the refractive index measured below the gap by 3% on average."}, "notes": ["In a magnet one shift for all transitions is crude, and those within an ion's own shell, which colour many such crystals, are missing. If p, d or f levels of Cm form a band edge, spin–orbit coupling mixes them, which can brighten a weak or forbidden transition, though not one that parity forbids. r²SCAN+rVV10 misplaces the f levels of Cm, so the transitions from or to them are unreliable.", "Spin–orbit coupling, which is left out, narrows the band gap by an estimated 0.37 eV, and may move the onsets by as much.", "The onsets share the error of HSE06's gap. We have no test on such magnets, and in our tests on four magnetic dioxides of actinides HSE06 missed the measured gap by 0.3 eV on average.", "The remaining notes are on the crystal's structure and ground state.", "Nearly all the compounds of Cm from which the hull is built are copies of like elements' compounds, so a missing competing phase is likelier than usual.", "The gap of a halide in r²SCAN+rVV10 is typically 25 to 35% too narrow, by our tests.", "With spin–orbit coupling a gap in r²SCAN+rVV10 is usually too narrow, so it needn't be nearer the real one than the gap without.", "r²SCAN+rVV10 can choose the wrong magnetic order, or give one to a crystal that really has none."], "structure": {"cell": {"a": 6.892, "b": 7.115, "c": 7.386, "alpha": 90.06, "beta": 88.37, "gamma": 80.43}, "sites": [["Na", "2i", 0.2224, 0.1823, 0.0505], ["Cm", "2i", 0.2095, 0.6991, 0.4411], ["Br", "2i", 0.0618, 0.5003, 0.7559], ["Br", "2i", 0.0903, -0.0011, 0.7181], ["Br", "2i", 0.4011, 0.7771, 0.1177], ["Br", "2i", 0.4203, 0.2983, 0.3862]], "relaxed_in": "r²SCAN+rVV10", "starting_structure": "a guess, made by putting other elements into another crystal's structure, with its cell estimated from like compounds, by learned potentials and a fit to DFT's volumes"}, "values": {"refractive_index_at_long_wavelengths": 1.87, "electronic_permittivity": 3.49, "refractive_index_at_589_nm": 1.9, "refractive_index_at_589_nm_by_polarisation": {"at 28° from b": 1.88, "at 46° from a": 1.91, "at 28° from c": 1.92}, "birefringence_at_long_wavelengths": 0.032, "birefringence_at_589_nm": 0.035, "abbe_number": 34, "onset_of_direct_absorption_at_1_per_μm_eV": 5.04, "onset_above_band_gap_eV": 0.22, "onset_of_direct_absorption_at_10_per_μm_eV": 5.2, "direct_absorption_at_589_nm_per_μm": 0, "efficiency_of_an_ideal_solar_cell_0.5_μm_thick_by_direct_absorption_percent": 0.0}, "ground_state": {"method": "r²SCAN+rVV10", "program": "dft", "energy_above_hull_meV_per_atom": 23, "magnetic_order": "antiferromagnetic"}, "notes_on_the_results": {"notes": ["Every transition is moved up by 1.58 eV, which makes the least direct gap 4.92 eV, as in HSE06. The band gap in HSE06 is 4.82 eV, and without phonons nothing is absorbed between the two.", "The transition across r²SCAN+rVV10's least direct gap is forbidden or nearly so: its Kane energy 2|p|²/m is under 0.01 eV. The first transition at that point whose mean Kane energy is 1 eV or more lies 1.36 eV higher.", "The polarisations' onsets lie close together: their spread, from where one reaches 1 per μm to where all do, is 0.03 eV.", "Up to 12 eV, the mean ε₂, smoothed by 0.1 eV, has peaks of 1.3 at 5.4 eV, 4.9 at 8.3 eV and 5.0 at 9.6 eV."]}, "run_times": {"this_property": ["HSE06 single point with band energies (24 atoms, 9 k-points, bands at 7 k-points, spin-polarised): 10 min on 32 vCPUs (Intel Xeon).", "r²SCAN+rVV10 single point with independent-particle optics, 2 runs (24 atoms, 60 k-points, spin-polarised): 41 s (1 k-point for the optics, 101 empty bands) and 27 min (173 empty bands, k·p interpolation between the k-points) on 16 vCPUs (AMD EPYC).", "Together these used 13 vCPU-hours."]}}